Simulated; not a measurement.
{"formula": "ZrTaZn4", "space_group": "F-43m", "property": "orbital make-up of the electronic states", "method": {"name": "r²SCAN, with Löwdin's projections of the states", "program": "our DFT code", "known_error": "In our tests on 61 crystals, our DFT code and VASP agreed within 0.05 eV on a centre and 1 point on a share nine times in ten, but another choice of orbitals often changes a share by 10 to 60% of itself, and typically moves a centre by 0.1 eV, or by 0.3 for an early metal's d and 0.7 for a metal's p."}, "notes": ["Our DFT code projects the states on free atoms' orbitals, made orthogonal by Löwdin's method, and our own script averages over energy, so counts and shares are approximate.", "A shell's centre is the mean energy of the middle 80% of its filled states, over all its element's atoms, and its marks are the means around their 10% and 90% points. Its count includes its share of the bonds, so a formally empty shell has one too.", "In our tests against measurement (in arXiv:1505.05245 and arXiv:2007.11150), r²SCAN put the d states of Zn and Cd 1.6 to 3.2 eV too high.", "Energies are from the Fermi level, and states are counted down to −17 eV. A shell may have gaps between its marks, so its centre is a mean and needn't be a level. Weight in a distant band can pull a mark far out, and the centre too.", "Densities of states are of both spins, and are converged to about 5%, except beside narrow peaks and in dips. Those at the Fermi level are averaged over about 0.1 eV, so beside a steep edge they take in its tail.", "The rest of the states lies in shells that aren't named, such as most elements' outer s, or in no orbital, as between the atoms. Most metals' empty p shells aren't projected on, so their neighbours' counts and shares take in part of that weight.", "These states are calculated without spin–orbit coupling, which would split Ta 5d.", "The remaining notes are on the crystal's structure and ground state.", "The magnetic orders were compared without spin–orbit coupling, which is strong on Ta, and can change which is lowest.", "r²SCAN can give a metal moments that are too large, or that the real one lacks, and can choose the wrong order."], "caution": "The crystal's structure or ground state is in some doubt; see the notes after the results.", "structure": {"cell": {"a": 7.197}, "sites": [["Zr", "4a", 0, 0, 0], ["Ta", "4c", 0.25, 0.25, 0.25], ["Zn", "16e", 0.6245, 0.6245, 0.6245]], "relaxed_in": "r²SCAN", "starting_structure": "a calculated one from the Alexandria database"}, "values": {"filled_shells": {"Zr 4d": {"electrons_per_atom": 3.6, "centre_eV": -1.77, "lower_mark_eV": -5.7, "upper_mark_eV": -0.4}, "Ta 5d": {"electrons_per_atom": 4.5, "centre_eV": -1.54, "lower_mark_eV": -5.0, "upper_mark_eV": -0.3}, "Zn 3d": {"electrons_per_atom": 9.9, "centre_eV": -7.44, "lower_mark_eV": -8.1, "upper_mark_eV": -6.9}}, "states_at_the_fermi_level_per_eV_per_atom": 0.51, "mean_states_per_eV_per_atom_in_ranges_from_the_fermi_level": {"−1.5 to 0 eV": 0.69, "−0.3 to 0 eV": 0.42, "0 to 0.3 eV": 0.5, "0 to 1.5 eV": 0.36}, "shares_at_the_fermi_level_percent": {"Ta 5d": 43, "Zr 4d": 27, "Zn 3d": 2, "the rest": 29}, "states_at_the_fermi_level_per_eV_per_atom_of_its_element": {"Zr 4d": 0.82, "Ta 5d": 1.31, "Zn 3d": 0.015}}, "ground_state": {"method": "r²SCAN", "program": "our DFT code", "energy_above_hull_meV_per_atom": 44, "magnetic_order": "antiferromagnetic"}, "notes_on_the_results": {"notes": ["Within 1.5 eV of the Fermi level the density of states, per eV and atom and averaged over about 0.1 eV, is highest (0.96) at −1.05 eV. It stays above half of that from −2.03 to −0.23 eV, which reaches beyond those 1.5 eV. Within 1.5 eV of the Fermi level it is lowest (0.088) at +1.25 eV.", "The remaining notes are on the crystal's structure and ground state.", "In its magnetic order, a distortion strains the crystal by up to 0.8% and shifts atoms by up to 0.02 Å, which is averaged out in the structure that is given."]}, "run_times": {"this_property": ["Our DFT code, r²SCAN single point with density of states (12 atoms, 8×8×8 k-mesh, 15×15×15 k-mesh for the density of states, spin-polarised): 84 s on 16 vCPUs (AMD EPYC)."]}}